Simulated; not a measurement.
{"title": "First ligand exchange, on hydroxylated α-Al₂O₃(0001), with 15.3 bridging OH per nm²: SiH₂I₂ binds at O–H and loses I as HI", "sort": "first ligand exchange", "process": "Steps of this sort occur in a precursor's half-cycle of atomic layer deposition. These molecules and this surface are one of many combinations that were calculated for comparison, and need not be a working process.", "equation": "O–H* + SiH₂I₂ → O–SiH₂I* + HI", "notation": "A star marks what is bound to the surface.", "surface": "hydroxylated α-Al₂O₃(0001), with 15.3 bridging OH per nm²", "molecules": ["SiH₂I₂, diiodosilane", "HI, hydrogen iodide"], "series": [{"series": "on several surfaces: SiH₂I₂ binds at X–H and loses I as HI", "what_changes": "the surface", "here": "hydroxylated α-Al₂O₃(0001), with 15.3 bridging OH per nm²"}, {"series": "on hydroxylated α-Al₂O₃(0001), with 15.3 bridging OH per nm²: SiH₂L₂ binds at O–H and loses L as HL", "what_changes": "the ligand L", "here": "I"}, {"series": "on hydroxylated α-Al₂O₃(0001), with 15.3 bridging OH per nm²: a precursor of Si binds at O–H and loses I as HI", "what_changes": "the rest of the precursor", "here": "SiH₂I₂"}, {"series": "on hydroxylated α-Al₂O₃(0001), with 15.3 bridging OH per nm²: SiH₂I₂ loses one I after another, the first as it arrives from the gas", "what_changes": "the number of ligands already lost", "here": 0}], "method": {"slab": "The slab was cut from the bulk crystal, with 4 Al–O₃–Al layers, of which the lowest is held. Each outer Al was replaced by three H. Its back is bare and relaxed. The cell has r²SCAN+rVV10's own lattice constants. For this record DFT relaxed all but the 35 held atoms of the slab's 154 (Al₄₉H₂₁O₈₄), in a periodic cell of 12.58 by 12.58 Å at 120° (1.37 nm²) that is 25 Å high.", "dft": "Plane-wave PAW DFT in our DFT code, with a cutoff of 540 eV (around which the plane waves fade out), the Γ point alone, Gaussian smearing of 0.01 eV and a dipole correction. Each gas is one molecule in a box, at the same cutoff. Structures were converged on r²SCAN+rVV10's own forces, to 0.03 eV/Å unless a doubt says otherwise, by our optimiser, in which a learned potential only chooses the next point. Each energy is then a single point with a search for lower electronic states, magnetic ones included. The values in HSE06-D3(BJ), rev-vdW-DF2, RPBE and ωB97M-V are such single points on r²SCAN+rVV10's structures, and not those methods' own minima or saddles. RPBE has no dispersion term, so can put a state that dispersion binds, as it does a large adsorbed molecule, far too high.", "search": "Paths were searched with the potential PET-MAD (PET-MAD-S 1.6, learned from r²SCAN without spin), with D3(BJ) added. From 18 choices of reacting atoms it relaxed 216 poses with the bonds half made, tried to climb from 32 of them to saddles, and drove the bonds from 20 other starts, and found 12 paths, repeats included. The choices were of these sorts: at an OH bonded to two Al, with that group's own hydrogen; at an OH bonded to two Al, with the proton of a neighbour, an OH bonded to two Al. A second learned potential made 156 further searches for saddles and relaxed 200 poses of the adsorbed gas. 5 of the lowest paths were then tried in DFT. The record gives one that runs downhill from the gas if there is one, and otherwise the lowest, preferring those without side reactions. Each saddle has a negative curvature in DFT, and was followed down on both sides. A lower path, or another reaction altogether, may exist. Any barrier between the gas and the path's start wasn't searched for in DFT.", "zero_point_terms": "They are harmonic, from the vibrations of 13 atoms at and around the reacting bonds, with all the others held. Each is for r²SCAN+rVV10's own states, and needn't suit a method whose value is between others.", "warnings": "The optimiser's points go through the program's interface for dynamics, which can warn of a trajectory's energy whenever the search jumps to an unrelated structure. A real change of electronic state at a given structure shows against its single point, and is then listed as a doubt."}, "known_errors": ["This sort of step missed our check against measurements. Against 4 measured apparent activation energies, of silanes with silica's OH and of water with Al–CH₃, with zero-point terms added, r²SCAN+rVV10 was off by 0.27 eV on average (31% of their mean size), and too low in 2. On the same structures the error was 0.26 eV (30%) in HSE06-D3(BJ), 0.28 eV (33%) in rev-vdW-DF2, 0.48 eV (56%) in RPBE. Of 5 differences over 0.3 eV between those cases, r²SCAN+rVV10 had the right sign in 3, and was off by 0.45 eV (55%) on average. One reference was measured in supercritical CO₂, and one is our slope through two measured rates. No barrier of a metal precursor, or on a nitride, was checked. As a rough test of energies, one molecule's ligand exchanges in r²SCAN+rVV10 released this share of a whole cycle's measured heat, which includes the film's condensation: 72% for Al₂O₃.", "In 97 random steps of this kind, searched with one potential, a second search with twice the tries found a path more than 0.1 eV lower, or one with no barrier, in 16, where barriers averaged 0.9 eV. Three slower ones hadn't ended, and neither search can find a mechanism that wasn't among its routes.", "On our structures, mostly of non-metals, VASP's single points repeated 133 of r²SCAN+rVV10's barriers to 0.008 eV on average (1% of their mean size), and 159 reaction energies to 0.012 eV (1%). A finer k-mesh moved such values by under 0.01 eV on average (under 1%), and by 0.17 eV at most.", "Energies are electronic ones, extrapolated to no smearing, with no zero-point, thermal or entropy terms and no spin–orbit coupling. They hold for this slab and coverage, and the slab's size wasn't varied for this case."], "reacting_bonds": {"site_and_mechanism": "at an OH bonded to two Al, with the proton of a neighbour, an OH bonded to two Al", "bonds_to_form": ["H144–I158", "Si155–O128"], "bonds_to_break": ["O124–H144", "Si155–I158"], "pairs_that_the_search_drew_together": ["H151–O124"], "bonds_free_to_break_or_stay": ["O128–H151"]}, "outcome": "Three saddles were found on the path. After that the atoms had to be dragged into the product's bonding, and fell out of it when they were let go, so the path's end is no minimum. The path's largest rise is from intermediate 4 to the products apart.", "values": [{"quantity": "barrier, for a part of the step", "definition": "The energy of saddle 3 less that of intermediate 3. It's the path's largest rise from a minimum to a later saddle. In RPBE, another of the path's saddles or minima gives a larger value, which is the one given.", "eV": {"r²SCAN+rVV10": 0.24, "HSE06-D3(BJ)": 0.27, "rev-vdW-DF2": 0.19, "RPBE": 0.5, "ωB97M-V": 0.29}, "agreement": "The slab's 4 methods with dispersion span 0.10 eV, or 42% of r²SCAN+rVV10's value.", "zero_point_term_to_add_eV": {"r²SCAN+rVV10": -0.1}}, {"quantity": "saddle's energy from the gas, for a part of the step", "definition": "The energy of saddle 1 less that of the reactants apart. It's negative where the saddle lies below the gas's level. In RPBE, another of the path's saddles or minima gives a larger value, which is the one given.", "eV": {"r²SCAN+rVV10": -0.39, "HSE06-D3(BJ)": -0.61, "rev-vdW-DF2": -0.32, "RPBE": 0.71, "ωB97M-V": -0.43}, "agreement": "The slab's 4 methods with dispersion agree on the sign, and span 0.29 eV, or 74% of r²SCAN+rVV10's value. RPBE, without dispersion, has the opposite sign to r²SCAN+rVV10.", "zero_point_term_to_add_eV": {"r²SCAN+rVV10": 0.03}}, {"quantity": "largest rise", "definition": "Each method's own largest rise from one state to a later one, between the reactants and the products, among the states that it calculated. In r²SCAN+rVV10 it's from intermediate 4 to the products apart.", "eV": {"r²SCAN+rVV10": 0.76, "HSE06-D3(BJ)": 0.93, "rev-vdW-DF2": 0.66, "RPBE": 0.71, "ωB97M-V": 0.71}, "agreement": "The slab's 4 methods with dispersion span 0.27 eV, or 36% of r²SCAN+rVV10's value.", "zero_point_term_to_add_eV": {"r²SCAN+rVV10": -0.17}}, {"quantity": "adsorption energy", "definition": "The energy of intermediate 2 less that of the reactants apart. It's negative where the gas binds. In that state O128–Si155 formed already, though none of the step's bonds has parted. Only places near the reacting sites were searched.", "eV": {"r²SCAN+rVV10": -0.75, "HSE06-D3(BJ)": -1.02, "rev-vdW-DF2": -0.64, "RPBE": 0.46, "ωB97M-V": -0.73}, "agreement": "The slab's 4 methods with dispersion agree on the sign, and span 0.38 eV, or 51% of r²SCAN+rVV10's value. RPBE, without dispersion, has the opposite sign to r²SCAN+rVV10.", "zero_point_term_to_add_eV": {"r²SCAN+rVV10": 0.03}}, {"quantity": "reaction energy", "definition": "The energy of the products apart less that of the reactants apart. It's negative where the step releases energy. The surface after was relaxed from this path's end, and may not be in its lowest form.", "eV": {"r²SCAN+rVV10": -0.33, "HSE06-D3(BJ)": -0.44, "rev-vdW-DF2": -0.27, "RPBE": 0.43, "ωB97M-V": -0.42}, "agreement": "The slab's 4 methods with dispersion agree on the sign, and span 0.17 eV, or 52% of r²SCAN+rVV10's value. RPBE, without dispersion, has the opposite sign to r²SCAN+rVV10.", "zero_point_term_to_add_eV": {"r²SCAN+rVV10": -0.13}}, {"quantity": "reaction energy to the lowest product found", "definition": "The same equation's energy, to the lowest product of a separate search over sites and conformers, which a learned potential proposed and DFT relaxed. No path to that product was calculated. This case's series take this value. Its route or site, before it relaxed: at an OH bonded to two Al, with the proton of a neighbour, an OH bonded to two Al. In it O124 is bonded to H151, Al110 and Al103; O128 is bonded to Si155, Al109 and Al100; H151 is bonded to O124; Si155 is bonded to H156, H157, O128 and I159.", "eV": {"r²SCAN+rVV10": -0.55, "HSE06-D3(BJ)": -0.69, "rev-vdW-DF2": -0.5, "RPBE": 0.24, "ωB97M-V": -0.64}, "agreement": "The slab's 4 methods with dispersion agree on the sign, and span 0.19 eV, or 35% of r²SCAN+rVV10's value. RPBE, without dispersion, has the opposite sign to r²SCAN+rVV10."}], "notes": ["Where two minima follow each other on the path, the saddle between them wasn't located. They can differ in conformation or in bonding.", "No rate is given, since the barrier or the vibrations that were calculated don't support one."], "states": {"about": "All of these are r²SCAN+rVV10's, unless a key names another method. An atom's number is its place in the cell, and a bonded neighbour is any atom within about 1.3 times the sum of the covalent radii, which at a saddle can be a mere contact. Energies count from the surface before the step, with any arriving gas far away. An imaginary wavenumber is from DFT's curvature along a direction that the optimiser's model gave, so its size is a lower limit. Stiff vibrations are the harmonic ones above 1300 cm⁻¹, of the atoms around the reacting bonds alone. A slab's gap and edges are those of the whole thin slab at its k-points, surface states and underside included, so they aren't the material's own. Where a molecule has no bound empty level, its LUMO is a state of its box. The dipole is the whole cell's, and is positive where its positive end is on top.", "in_order": [{"state": "the surface before the step", "is": "a minimum", "lengths_Å": {"O124–H144": 0.96, "H151–O124": 2.08, "O128–H151": 0.97}, "stiff_vibrations_per_cm": [3614, 3893], "bonded_neighbours_Å": {"O124": "H144 0.96, Al110 1.82, Al103 1.93", "O128": "H151 0.97, Al109 1.82, Al100 1.93", "H144": "O124 0.96", "H151": "O128 0.97"}, "bader_charges_e": {"O124": -1.44, "O128": -1.5, "H144": 0.57, "H151": 0.62}, "gap_eV": {"r²SCAN+rVV10": 5.0, "HSE06-D3(BJ)": 5.69}, "band_edges_from_the_vacuum_eV": {"r²SCAN+rVV10": {"highest_filled": -5.57, "lowest_empty": -0.57}, "HSE06-D3(BJ)": {"highest_filled": -6.32, "lowest_empty": -0.63}}, "dipole_e_Å": 0.84}, {"state": "the arriving gas", "is": "a molecule of SiH₂I₂", "lengths_Å": {"Si155–I158": 2.44}, "stiff_vibrations_per_cm": [2246, 2263], "bonded_neighbours_Å": {"Si155": "H156 1.48, H157 1.48, I159 2.44, I158 2.44", "I158": "Si155 2.44"}, "bader_charges_e": {"Si155": 2.51, "I158": -0.59}, "homo_lumo_gap_eV": {"r²SCAN+rVV10": 4.9, "HSE06-D3(BJ)": 5.47}}, {"state": "the path's start", "is": "a minimum", "energy_eV": -0.5, "lengths_Å": {"H144–I158": 3.23, "Si155–O128": 2.96, "O124–H144": 0.96, "Si155–I158": 2.46, "H151–O124": 2.05, "O128–H151": 0.97}, "stiff_vibrations_per_cm": [2268, 2304, 3577, 3876], "bonded_neighbours_Å": {"O124": "H144 0.96, Al110 1.82, Al103 1.93", "O128": "H151 0.97, Al109 1.83, Al100 1.95", "H144": "O124 0.96", "H151": "O128 0.97", "Si155": "H157 1.47, H156 1.47, I159 2.45, I158 2.46", "I158": "Si155 2.46"}, "bader_charges_e": {"O124": -1.44, "O128": -1.49, "H144": 0.57, "H151": 0.62, "Si155": 2.51, "I158": -0.58, "sum over the atoms from the gas": 0.01}, "gap_eV": {"r²SCAN+rVV10": 3.88, "HSE06-D3(BJ)": 4.86}, "dipole_e_Å": 0.53}, {"state": "saddle 1", "is": "a saddle", "energy_eV": -0.39, "lengths_Å": {"H144–I158": 3.14, "Si155–O128": 2.26, "O124–H144": 0.96, "Si155–I158": 2.48, "H151–O124": 2.04, "O128–H151": 0.98}, "angles_deg": {"O124–H144–I158": 126, "Si155–I158–H144": 84, "I158–Si155–O128": 101, "H151–O128–Si155": 102}, "imaginary_wavenumber_per_cm": 71, "stiff_vibrations_per_cm": [2267, 2343, 3462, 3860], "bonded_neighbours_Å": {"O124": "H144 0.96, Al110 1.82, Al103 1.93", "O128": "H151 0.98, Al109 1.88, Al100 2.04, Si155 2.26", "H144": "O124 0.96", "H151": "O128 0.98", "Si155": "H157 1.46, H156 1.46, O128 2.26, I158 2.48, I159 2.54", "I158": "Si155 2.48"}, "bader_charges_e": {"O124": -1.45, "O128": -1.49, "H144": 0.58, "H151": 0.63, "Si155": 2.52, "I158": -0.59}, "gap_eV": {"r²SCAN+rVV10": 4.59, "HSE06-D3(BJ)": 5.24}, "dipole_e_Å": 0.04}, {"state": "intermediate 1", "is": "a minimum", "energy_eV": -0.69, "lengths_Å": {"H144–I158": 3.06, "Si155–O128": 1.76, "O124–H144": 0.96, "Si155–I158": 2.64, "H151–O124": 2.18, "O128–H151": 1.0}, "other_bonds_since_the_reactants": "Al100–O128 parted"}, {"state": "intermediate 2", "is": "a minimum", "energy_eV": -0.75, "lengths_Å": {"H144–I158": 4.51, "Si155–O128": 1.76, "O124–H144": 0.96, "Si155–I158": 2.73, "H151–O124": 2.03, "O128–H151": 1.0}, "stiff_vibrations_per_cm": [1332, 2184, 2277, 3210, 3870], "bonded_neighbours_Å": {"O124": "H144 0.96, Al110 1.81, Al103 1.92", "O128": "H151 1.00, Si155 1.76, Al109 1.96, Al100 2.41", "H144": "O124 0.96", "H151": "O128 1.00", "Si155": "H157 1.47, H156 1.47, O128 1.76, I159 2.61, I158 2.73", "I158": "Si155 2.73"}, "bader_charges_e": {"O124": -1.45, "O128": -1.55, "H144": 0.58, "H151": 0.66, "Si155": 2.61, "I158": -0.59}, "gap_eV": {"r²SCAN+rVV10": 4.59, "HSE06-D3(BJ)": 5.21}, "dipole_e_Å": -0.26, "other_bonds_since_the_reactants": "Al100–O128 parted"}, {"state": "saddle 2", "is": "a saddle", "energy_eV": -0.74, "lengths_Å": {"H144–I158": 4.66, "Si155–O128": 1.73, "O124–H144": 0.96, "Si155–I158": 2.97, "H151–O124": 2.1, "O128–H151": 1.0}, "angles_deg": {"O124–H144–I158": 105, "Si155–I158–H144": 46, "I158–Si155–O128": 119, "H151–O128–Si155": 108}, "imaginary_wavenumber_per_cm": 22, "stiff_vibrations_per_cm": [1354, 2249, 2335, 3117, 3877], "bonded_neighbours_Å": {"O124": "H144 0.96, Al110 1.82, Al103 1.91", "O128": "H151 1.00, Si155 1.73, Al109 1.97", "H144": "O124 0.96", "H151": "O128 1.00", "Si155": "H157 1.46, H156 1.46, O128 1.73, I159 2.57, I158 2.97", "I158": "Si155 2.97"}, "bader_charges_e": {"O124": -1.45, "O128": -1.56, "H144": 0.58, "H151": 0.66, "Si155": 2.66, "I158": -0.63}, "gap_eV": {"r²SCAN+rVV10": 4.36, "HSE06-D3(BJ)": 4.91}, "dipole_e_Å": -0.34, "other_bonds_since_the_reactants": "Al100–O128 parted"}, {"state": "intermediate 3", "is": "a minimum", "energy_eV": -0.87, "lengths_Å": {"H144–I158": 4.69, "Si155–O128": 1.68, "O124–H144": 0.96, "Si155–I158": 3.94, "H151–O124": 2.32, "O128–H151": 1.04}, "stiff_vibrations_per_cm": [1458, 2312, 2351, 2407, 3885], "bonded_neighbours_Å": {"O124": "H144 0.96, Al110 1.81, Al103 1.89", "O128": "H151 1.04, Si155 1.68, Al109 1.96", "H144": "O124 0.96", "H151": "O128 1.04", "Si155": "H157 1.46, H156 1.46, O128 1.68, I159 2.49", "I158": "none"}, "bader_charges_e": {"O124": -1.44, "O128": -1.58, "H144": 0.58, "H151": 0.67, "Si155": 2.81, "I158": -0.75}, "gap_eV": {"r²SCAN+rVV10": 3.74, "HSE06-D3(BJ)": 4.16}, "dipole_e_Å": -0.45, "other_bonds_since_the_reactants": "Al100–O128 parted"}, {"state": "saddle 3", "is": "a saddle", "energy_eV": -0.63, "lengths_Å": {"H144–I158": 4.69, "Si155–O128": 1.67, "O124–H144": 0.96, "Si155–I158": 3.95, "H151–O124": 1.29, "O128–H151": 1.22}, "angles_deg": {"O124–H144–I158": 104, "Si155–I158–H144": 40, "I158–Si155–O128": 113, "H151–O128–Si155": 104}, "imaginary_wavenumber_per_cm": 929, "stiff_vibrations_per_cm": [1661, 2287, 2319, 3803], "bonded_neighbours_Å": {"O124": "H144 0.96, Al110 1.90, Al103 2.10", "O128": "H151 1.22, Si155 1.67, Al109 1.98, Al100 2.36", "H144": "O124 0.96", "H151": "O128 1.22", "Si155": "H157 1.47, H156 1.47, O128 1.67, I159 2.49", "I158": "none"}, "bader_charges_e": {"O124": -1.37, "O128": -1.6, "H144": 0.6, "H151": 0.65, "Si155": 2.8, "I158": -0.74}, "gap_eV": {"r²SCAN+rVV10": 3.69, "HSE06-D3(BJ)": 4.11}, "dipole_e_Å": -0.48, "other_bonds_since_the_reactants": "Al100–O128 parted"}, {"state": "intermediate 4", "is": "a minimum", "energy_eV": -1.1, "lengths_Å": {"H144–I158": 4.68, "Si155–O128": 1.62, "O124–H144": 0.97, "Si155–I158": 4.18, "H151–O124": 1.02, "O128–H151": 2.36}, "stiff_vibrations_per_cm": [1667, 2238, 2265, 2762, 3767], "bonded_neighbours_Å": {"O124": "H144 0.97, H151 1.02, Al110 1.98, Al103 2.09", "O128": "Si155 1.62, Al109 1.83, Al100 2.04", "H144": "O124 0.97", "H151": "O124 1.02", "Si155": "H157 1.47, H156 1.48, O128 1.62, I159 2.50", "I158": "none"}, "bader_charges_e": {"O124": -1.36, "O128": -1.7, "H144": 0.63, "H151": 0.67, "Si155": 2.84, "I158": -0.75}, "gap_eV": {"r²SCAN+rVV10": 3.58, "HSE06-D3(BJ)": 3.99}, "dipole_e_Å": -0.6}, {"state": "the path's end", "is": "no minimum, but the point to which the atoms were dragged", "energy_eV": -0.52, "lengths_Å": {"H144–I158": 1.62, "Si155–O128": 1.6, "O124–H144": 3.14, "Si155–I158": 4.65, "H151–O124": 0.97, "O128–H151": 2.34}}, {"state": "the surface after the step", "is": "a minimum", "lengths_Å": {"Si155–O128": 1.6, "H151–O124": 0.97, "O128–H151": 2.33}, "stiff_vibrations_per_cm": [2161, 2280, 3673], "bonded_neighbours_Å": {"O124": "H151 0.97, Al110 1.81, Al103 1.91", "O128": "Si155 1.60, Al109 1.85, Al100 2.07", "H151": "O124 0.97", "Si155": "H156 1.47, H157 1.49, O128 1.60, I159 2.50"}, "bader_charges_e": {"O124": -1.49, "O128": -1.69, "H151": 0.61, "Si155": 2.85}, "gap_eV": {"r²SCAN+rVV10": 4.99, "HSE06-D3(BJ)": 5.9}, "band_edges_from_the_vacuum_eV": {"r²SCAN+rVV10": {"highest_filled": -6.03, "lowest_empty": -1.05}, "HSE06-D3(BJ)": {"highest_filled": -6.79, "lowest_empty": -0.89}}, "dipole_e_Å": 0.49}, {"state": "the leaving gas", "is": "a molecule of HI", "lengths_Å": {"H144–I158": 1.61}, "stiff_vibrations_per_cm": [2321], "bonded_neighbours_Å": {"H144": "I158 1.61", "I158": "H144 1.61"}, "bader_charges_e": {"H144": -0.06, "I158": 0.06}, "homo_lumo_gap_eV": {"r²SCAN+rVV10": 5.62, "HSE06-D3(BJ)": 6.19}}]}, "structures": {"about": "Positions in Å of the reacting groups and the atoms that hold them, with the vacuum along +z. The slab is periodic in its plane, so two bonded atoms may be printed a cell apart. The minima and saddles are r²SCAN+rVV10's.", "the path's start": "Al100 1.79 5.19 11.39; Al103 5.39 8.30 11.39; Al109 3.58 3.13 11.72; Al110 2.67 7.80 11.72; O124 4.21 7.32 12.56; O128 3.18 4.66 12.65; H144 4.37 7.53 13.48; H151 3.93 5.29 12.63; Si155 3.27 4.15 15.56; H156 4.59 4.14 14.89; H157 2.17 3.48 14.85; I158 2.66 6.48 16.01; I159 3.58 2.96 17.68", "saddle 1": "Al100 1.77 5.20 11.39; Al103 5.39 8.30 11.40; Al109 3.59 3.11 11.72; Al110 2.68 7.80 11.72; O124 4.21 7.31 12.56; O128 3.22 4.66 12.72; H144 4.35 7.52 13.49; H151 3.97 5.29 12.63; Si155 3.26 4.20 14.93; H156 4.68 4.29 14.58; H157 2.01 3.57 14.51; I158 2.68 6.40 15.91; I159 3.65 2.57 16.85", "saddle 2": "Al100 1.70 5.23 11.31; Al103 5.41 8.30 11.39; Al109 3.62 3.07 11.72; Al110 2.71 7.79 11.73; O124 4.25 7.32 12.56; O128 3.44 4.61 12.93; H144 4.39 7.54 13.48; H151 4.20 5.22 12.71; Si155 3.21 4.64 14.64; H156 3.59 6.03 14.93; H157 2.35 3.47 14.81; I158 0.69 5.80 15.72; I159 5.24 3.63 15.85", "saddle 3": "Al100 1.68 5.23 11.33; Al103 5.44 8.28 11.34; Al109 3.62 3.15 11.73; Al110 2.67 7.80 11.70; O124 4.21 7.11 12.57; O128 3.42 4.77 12.85; H144 4.37 7.40 13.48; H151 3.95 5.85 12.65; Si155 3.15 4.78 14.50; H156 3.28 6.16 14.97; H157 1.89 4.10 14.85; I158 0.16 7.15 15.53; I159 4.88 3.55 15.80", "the surface after the step": "Al100 1.76 5.19 11.39; Al103 5.40 8.31 11.40; Al109 3.58 3.10 11.72; Al110 2.72 7.79 11.72; O124 4.25 7.37 12.60; O128 3.18 4.58 12.77; H151 4.56 6.46 12.62; Si155 3.33 4.88 14.34; H156 4.48 5.71 14.73; H157 2.08 5.46 14.90; I159 3.63 2.85 15.77"}, "notes_on_the_results": {"doubts": ["The barrier counts from intermediate 3, in which a bond has already changed, and which lies 0.12 eV below the whole adsorbed gas."]}, "run_times": ["search for the step's paths with the learned potential PET-MAD and D3(BJ) (159 atoms): 6,700 s on 16 vCPUs (AMD EPYC).", "first guesses at the step's saddles with the learned potential PET-MAD and D3(BJ) (159 atoms): 792 s on 16 vCPUs (AMD EPYC).", "searches for saddles and their ends with a learned potential, and not DFT, 3 runs (159 atoms): 31 to 430 s each on one shared H100.", "turning groups about their bonds, with no energies: 2 s on 4 vCPUs (AMD EPYC).", "relaxations with a learned potential, and not DFT, 2 runs (157 to 159 atoms): 22 to 24 s each on one shared H100.", "checks of the proposed structures with the learned potential PET-MAD and D3(BJ), 2 runs (159 atoms): 38 to 187 s each on 8 vCPUs (Intel Xeon).", "r²SCAN+rVV10 relaxation in our DFT code, with the learned potential PET-MAD choosing the steps, 10 runs (154 to 159 atoms): 34 to 72 s each on 16 vCPUs (AMD EPYC, Intel Xeon).", "r²SCAN+rVV10 single point in our DFT code, with a search for lower electronic states, 19 runs (154 to 159 atoms): 48 to 94 s each on 16 vCPUs (AMD EPYC, Intel Xeon).", "r²SCAN+rVV10 relaxation of a molecule in our DFT code, with the learned potential PET-MAD choosing the steps, 2 runs (2 to 5 atoms): 15 to 25 s each on 8 vCPUs (AMD EPYC).", "r²SCAN+rVV10 single point of a molecule in our DFT code, with a search for lower electronic states, 2 runs (2 to 5 atoms): 17 s each on 8 vCPUs (AMD EPYC).", "r²SCAN+rVV10 search for saddles and their ends in our DFT code, with the learned potential PET-MAD choosing the steps (159 atoms): 2,303 s on 16 vCPUs (AMD EPYC).", "search for the lowest product with the learned potential PET-MAD and D3(BJ) (159 atoms): 605 s on 16 vCPUs (AMD EPYC).", "rev-vdW-DF2 single point in our DFT code, with a search for lower electronic states, 2 runs (154 to 157 atoms): 30 to 73 s each on 16 vCPUs (AMD EPYC).", "RPBE single point in our DFT code, with a search for lower electronic states, 2 runs (154 to 157 atoms): 27 to 43 s each on 16 vCPUs (AMD EPYC).", "HSE06-D3(BJ) single point in our DFT code, with a search for lower electronic states (157 atoms): 14 s on one H200.", "ωB97M-V single point in our DFT code, with a search for lower electronic states, 2 runs (154 to 157 atoms): 21 to 23 s each on one H200.", "rev-vdW-DF2 single point of a molecule in our DFT code, with a search for lower electronic states, 2 runs (2 to 5 atoms): 16 to 25 s each on 8 vCPUs (AMD EPYC).", "RPBE single point of a molecule in our DFT code, with a search for lower electronic states, 2 runs (2 to 5 atoms): 10 to 16 s each on 8 vCPUs (AMD EPYC).", "HSE06-D3(BJ) single point of a molecule in our DFT code, with a search for lower electronic states, 2 runs (2 to 5 atoms): 20 to 34 s each on 8 vCPUs (AMD EPYC).", "ωB97M-V single point of a molecule in our DFT code, with a search for lower electronic states, 2 runs (2 to 5 atoms): 67 to 115 s each on 8 vCPUs (AMD EPYC).", "HSE06-D3(BJ) single point in our DFT code, with a search for lower electronic states (154 atoms): 18 s on one H100.", "rev-vdW-DF2 single points on 8 structures in our DFT code, with a search for lower electronic states (159 atoms): 420 s on 16 vCPUs (AMD EPYC).", "RPBE single points on 8 structures in our DFT code, with a search for lower electronic states (159 atoms): 321 s on 16 vCPUs (AMD EPYC).", "HSE06-D3(BJ) single points on 8 structures in our DFT code, with a search for lower electronic states (159 atoms): 138 s on one H200.", "ωB97M-V single points on 8 structures in our DFT code, with a search for lower electronic states (159 atoms): 217 s on one H200.", "r²SCAN+rVV10 force constants by finite differences in our DFT code, 9 runs (154 to 159 atoms): 337 to 880 s each on 16 vCPUs (AMD EPYC, Intel Xeon).", "r²SCAN+rVV10 force constants by finite differences in our DFT code, 2 runs (2 to 5 atoms): 35 to 142 s each on 8 vCPUs (AMD EPYC)."]}